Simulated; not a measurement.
{"formula": "CoW2Cl10", "space_group": "Cc", "property": "surface energy and band edges", "of": {"face": "(1 3 1)", "terminations": ["half a plane of Cl, with Cl (out of 4 Cl) at 1.35 Å, W at 1.80 Å, 3 Cl (out of 4 Cl) at 2.18 Å, 4 Cl at 2.85 Å, CoW at 3.21 Å, half a plane of Cl at 3.47 Å and 2 Cl at 3.82 Å beneath it as cut", "half a plane of Cl, with Cl (out of 4 Cl) at 1.37 Å, W at 1.81 Å, 3 Cl (out of 4 Cl) at 2.19 Å, 4 Cl at 2.85 Å, Co at 3.15 Å, W at 3.27 Å, half a plane of Cl at 3.48 Å and 2 Cl at 3.83 Å beneath it as cut"]}, "method": {"name": "r²SCAN+U+rVV10 (U = 2.3 eV on Co and 3 eV on W) on a slab", "program": "dft"}, "notes": ["Those differ slightly, which adds to the error of any difference between the runs, and can by itself fail a check.", "The cut isn't flat, but goes round some atoms.", "The cut breaks 2.4 Co–Cl (2.37 to 2.42 Å) and 2.4 W–Cl (2.44 Å) bonds per nm², for the two new faces together.", "The slab's two sides differ, so its energy and stress are their means, and any pair of numbers is in the order of the terminations.", "In the slab, the orbitals that have a U started from the crystal's own filling. The free atoms were slightly shaken. The outer ions' other fillings weren't searched, and one may lie lower.", "The slab is bare and stoichiometric. A learned potential (PET-OMat) chose its cut and starting positions, from which r²SCAN+U+rVV10 relaxed it, with its middle held.", "The values leave out spin–orbit coupling.", "The remaining notes are on the crystal's structure and ground state.", "The magnetic orders were compared without spin–orbit coupling, which is strong on W, and can change which is lowest.", "r²SCAN+U+rVV10 can choose the wrong magnetic order, or give one to a crystal that really has none.", "With a U, an order of the d orbitals can distort a crystal far more than it really does."], "caution": "Some of these results are doubtful; see the notes after them.", "values": {"mean_surface_energy_J_per_m2": null, "ionisation_energy_eV": null, "electron_affinity_eV": null}, "structure": {"cell": {"a": 6.169, "b": 17.815, "c": 11.764, "beta": 101.45}, "sites": [["Co", "4a", 0, 0.0404, 0], ["W", "4a", 0.0034, 0.2452, 0.0012], ["W", "4a", 0.0045, 0.4516, 0.0019], ["Cl", "4a", 0.1123, 0.1524, 0.8833], ["Cl", "4a", 0.1165, 0.3452, 0.8838], ["Cl", "4a", 0.1359, 0.0466, 0.3784], ["Cl", "4a", 0.1365, 0.4533, 0.3837], ["Cl", "4a", 0.1605, 0.2486, 0.388], ["Cl", "4a", 0.3468, 0.2506, 0.1142], ["Cl", "4a", 0.3669, 0.045, 0.1197], ["Cl", "4a", 0.3739, 0.4533, 0.1253], ["Cl", "4a", 0.3921, 0.1549, 0.6192], ["Cl", "4a", 0.3931, 0.3473, 0.619]], "relaxed_in": "r²SCAN+U+rVV10 (U = 2.3 eV on Co and 3 eV on W)", "starting_structure": "a calculated one from the Materials Project", "slab": {"atoms": 78, "thickness_A": 11.4, "surface_cell": {"a": 12.84, "b": 14.33, "gamma": 64.7}}}, "ground_state": {"method": "r²SCAN+U+rVV10", "program": "dft", "energy_above_hull_meV_per_atom": 18, "magnetic_order": "ferrimagnetic", "kind_of_order_is_decided_in_this_method": false}, "notes_on_the_results": {"notes": ["The slab, or the cell that it's set against, may not have kept the crystal's state of spins and orbitals. So its figures are unreliable, and none is given as a value.", "The remaining notes are on the crystal's structure and ground state.", "The crystal's relaxation moved far from the starting structure.", "The crystal's structure is within 0.1 Å of space group C2/c.", "The crystal's relaxation began in space group C2/c with 26 atoms in the primitive cell, and didn't keep that symmetry.", "The magnetic order is undecided, since the lowest states are too close to rank with confidence.", "A U works against bonds between atoms of Mo or W, and favours moments in their place. In this crystal, atoms of Mo or W have moments, and their polyhedra share edges or faces. Not all such neighbours really bond. But if these do, their moments, their couplings and the gap may be false, and a form with shorter bonds may be more stable.", "The gap in r²SCAN+U+rVV10 may be too narrow, but a U on Mo or W can also open a gap in a crystal that is really a metal."], "on_the_method": {"known_error": "None applies, since it gives no value."}}, "run_times": {"this_property": ["The learned potential PET-OMat, first guess at the structure, which DFT may not use (26 atoms): 17 s on 4 vCPUs (AMD EPYC).", "The learned potential PET-OMat, screening and relaxations of candidate slabs, 6 runs: from 8 s (at most 96 atoms) to 8.9 min (at most 96 atoms, 12 faces) on 16 vCPUs, summing to 18 min.", "r²SCAN+U+rVV10 single point, 8 runs (spin-polarised): from 24 s (26 atoms, 6 k-points, cell with vacuum) to 32 min (130 atoms, 6 k-points, cell with vacuum) on 16 vCPUs (AMD EPYC), summing to 40 min.", "r²SCAN+U+rVV10 relaxation in a fixed cell, 5 runs (spin-polarised): from 62 s (26 atoms, 12 k-points, cell with vacuum, 6 steps) to 13 min (78 atoms, 4 k-points, cell with vacuum, 14 steps) on 16 vCPUs, summing to 20 min.", "r²SCAN+U+rVV10 single point with band energies, 3 runs (spin-polarised): from 15 s (26 atoms, 20 k-points, bands at 1 k-point) to 3.4 min (52 atoms, 15 k-points, bands at 17 k-points, cell with vacuum) on 16 vCPUs, summing to 4.3 min.", "HSE06 single point with band energies (26 atoms, 20 k-points, bands at 6 k-points, spin-polarised): 2.2 min on 32 vCPUs (AMD EPYC).", "PBEsol+U single point, 6 runs (26 atoms, 5 k-points, spin-polarised): 25 to 44 s each on 4 vCPUs (AMD EPYC), summing to 3.0 min.", "PBEsol+U search for the lowest filling of the orbitals (26 atoms, 5 k-points, spin-polarised, light settings): 3.6 min on 4 vCPUs (AMD EPYC).", "HSE06 single point with band energies (26 atoms, 20 k-points, bands at 6 k-points, spin-polarised): 18 min on 32 vCPUs (AMD EPYC).", "HSE06 single point (26 atoms, 6 k-points, spin-polarised, cell with vacuum): 33 min on 16 vCPUs (AMD EPYC).", "r²SCAN+U+rVV10 single point, out of memory, 2 runs (spin-polarised, cell with vacuum): 14 s (130 atoms, 6 k-points) and 49 s (208 atoms, 4 k-points) on 32 vCPUs.", "r²SCAN+U+rVV10 single point, with its SCF unconverged, 2 runs (130 atoms, 6 k-points, spin-polarised, cell with vacuum): 47 to 97 min each on 32 vCPUs (AMD EPYC).", "Together these used 119 vCPU-hours.", "These runs were for 4 cuts of its faces together."]}}